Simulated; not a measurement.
{"formula": "BiCuPdSe3", "space_group": "P2_12_12_1", "property": "self-trapping of a carrier as a small polaron", "of": {"carrier": "electron"}, "method": {"name": "r²SCAN supercell at one k-point, searched from several distortions in PBEsol, with the carrier's self-interaction avoided by taking its energy from an orbital of the distorted, neutral cell and its forces from a run with a twentieth of it", "program": "VASP 6.6.1, with our DFT code for the permittivities", "known_error": "In 34 cases in oxides and halides, of which only three were free holes, it agreed with measurement on whether a carrier traps itself."}, "notes": ["A starting distortion around a single atom was calculated for Pd, Bi and Cu, and for no other element.", "Only a few of the crystal's bonds and sites were distorted, so a trap elsewhere isn't ruled out.", "The values leave out spin–orbit coupling.", "The remaining notes are on the crystal's structure and ground state.", "r²SCAN puts Cu's and Ag's filled d levels too high, so such a compound's gap is typically 0.6 to 1.1 eV too narrow, and can close."], "caution": "The crystal's structure or ground state is in some doubt; see the notes after the results.", "structure": {"cell": {"a": 5.125, "b": 8.054, "c": 13.437}, "sites": [["Bi", "4a", 0.0879, 0.1216, 0.1326], ["Cu", "4a", 0.0301, 0.1147, 0.4393], ["Pd", "4a", 0.0068, 0.6342, 0.7503], ["Se", "4a", 0.2284, 0.1331, 0.9124], ["Se", "4a", 0.2331, 0.6331, 0.9142], ["Se", "4a", 0.2463, 0.3822, 0.7026]], "relaxed_in": "r²SCAN", "starting_structure": "a measured one from the Crystallography Open Database"}, "values": {"trapping_energy_eV": 0.0}, "ground_state": {"method": "r²SCAN", "program": "our DFT code", "energy_above_hull_meV_per_atom": 0, "magnetic_order": "none"}, "notes_on_the_results": {"notes": ["The supercell has 48 atoms, and its images lie 9.5 Å apart. In that cell, at one mean-value k-point, away from Γ, VASP relaxed five starting distortions with PBEsol, in which none bound the electron, and then the likeliest of them with r²SCAN. In r²SCAN, at that k-point, the undistorted cell's lowest empty orbital is 33% on Se, 28% on Pd, 25% on Bi and 15% on Cu, counting only what lies within spheres about the atoms, which would miss much of it if it is s-like.", "No self-trapped electron was found. From the likeliest starting structure it spread too far to count as localised in both functionals, even when the forces that it exerts on the atoms were artificially increased. So the trapping energy is given as 0. A large polaron, wider than the cell, isn't ruled out.", "The remaining notes are on the crystal's structure and ground state.", "The ground state's band edges weren't searched for again with spin–orbit coupling, so its gap with that may be too wide."]}, "run_times": {"this_property": ["Our DFT code, r²SCAN DFPT permittivity and Born charges with their ground state (24 atoms, 30 k-points): 36 min on 16 vCPUs (AMD EPYC).", "Our DFT code, r²SCAN DFPT Γ-point phonons with their ground state (24 atoms, 30 k-points): 6.2 h on 16 vCPUs (AMD EPYC)."]}}